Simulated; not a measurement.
{"formula": "CaYNi4Sn2", "space_group": "P-6m2", "property": "optical response and colour of a metal", "method": {"name": "r²SCAN", "program": "dft", "known_error": "In our tests on 21 metals, its reflectance near 633 nm missed the measured one by 4 percentage points in the median, but by 19 to 28 in copper, TiN and AuAl₂, and in an earlier test by 38 in VN."}, "notes": ["The spectrum is that of independent particles, without local fields or spin–orbit coupling. The free electrons' damping isn't calculated, but taken as 0.1 eV. The transitions between bands are smeared by 0.1 eV, and their lifetimes, which would smooth peaks and dips, are left out.", "A reflectance is a flat surface's at normal incidence, and the colour is that of its mirror reflection in daylight. They and ε are means over polarisations. The film is free-standing and has that mean ε, and the sunlight is AM1.5G. The sphere is far smaller than the wavelength, and a value for a range is a mean over photon energy.", "The lowest plasmon is taken as the first energy at which ε₁ rises through zero with an ε₂ under 2, or under 5 if that zero is sharp. The strongest peak of energy loss can lie far higher. Over 8 eV ε₁ often grazes zero, so the plasmon can be many eV wide, and another zero could have counted. Its energy hasn't been tested against measurement."], "structure": {"cell": {"a": 4.314, "c": 9.216}, "sites": [["Ca", "1a", 0, 0, 0], ["Y", "1d", "1/3", "2/3", 0.5], ["Ni", "2g", 0, 0, 0.3181], ["Ni", "2h", "1/3", "2/3", 0.2071], ["Sn", "2i", "2/3", "1/3", 0.2515]], "relaxed_in": "r²SCAN", "starting_structure": "a calculated one from the Open Quantum Materials Database"}, "values": {"unscreened_plasma_energy_of_free_electrons_eV": 5.18, "least_unscreened_plasma_energy_over_polarisations_eV": 3.95, "polarisation_of_plasmon_and_onset": "across c", "lowest_plasmon_eV": 13.27, "interband_onset_eV": null, "reflectance_percent": {"450 nm": 44, "550 nm": 45, "633 nm": 51, "650 nm": 53}, "permittivity_at_633_nm": {"ε1": -2.8, "ε2": 11}, "interband_ε2": {"0.5 eV": 30, "0.75 eV": 13, "1 eV": 11, "1.25 eV": 10, "1.5 eV": 12, "2 eV": 10, "3 eV": 6.7, "5 eV": 6.5}, "plasmonic_quality_−ε1/ε2_at_633_nm": 0.26, "colour_CIELAB": {"L*": 74, "a*": 2, "b*": 2, "C*": 3}, "sunlight_absorbed_by_an_opaque_piece_percent": 42, "daylight_through_a_10_nm_film_percent": 39, "width_of_hyperbolic_range_eV": 0.0, "absorption_of_a_small_sphere_in_water_um2_per_um3": {"400 to 700 nm": 27, "700 to 1350 nm": 8.6}, "mean_interband_ε2_from_800_to_2500_nm": 13}, "ground_state": {"method": "r²SCAN", "program": "dft", "energy_above_hull_meV_per_atom": 68, "magnetic_order": "none"}, "notes_on_the_results": {"notes": ["The free electrons' plasma energy is 5.18 eV (5.7 across c and 4.0 along c). The plasmon is given for light polarised across c, where the crystal conducts best. That polarisation's ε₁ first rises through zero at 3.22 eV, but with an ε₂ of 6.3 that is too damped to count as a plasmon. The lowest zero that is sharp, or has little loss, is the plasmon at 13.27 eV.", "Up to 8 eV, the mean ε₂ of the transitions between bands has a local peak of 8.3 at 4.4 eV. For light polarised across c, the ε₂ of the transitions between bands is already over 1 at 0.3 eV, the lowest energy that is looked at, so no onset is given. A clear window, in which it stays under 1 just above the plasmon, is looked for only where the plasmon lies under 5 eV.", "At 633 nm, by axis, ε is −4.5 + 8.8i across c and 0.72 + 14i along c. Depending on the polarisation, it reflects 54% across c and 47% along c, a contrast of 7 points.", "Between 0.5 and 5 eV, a small sphere of it in water absorbs with its most prominent peak at 3.52 eV, where its cross-section for each volume is 43 μm² per μm³ and ε is 0.42 + 6.1i for the polarisation that absorbs most. By 5 eV that cross-section has risen further, to 62. The sphere's plasmon needs ε₁ near −3.5 and a small ε₂.", "From 4.54 eV to 6.41 eV, ε₁ is negative for one polarisation and positive for another, and that is the widest of several such stretches. But to count as hyperbolic it has to be larger in size than ε₂ in both, and no such range is 0.05 eV wide. Within that stretch it comes nearest at 5.68 eV, where ε is −1.6 + 5.3i across c and 2.1 + 6.7i along c."]}, "run_times": {"this_property": ["r²SCAN single point with independent-particle optics (8 atoms, 500 k-points, 136 bands, k·p interpolation between the k-points): 88 s on 4 vCPUs (AMD EPYC)."]}}